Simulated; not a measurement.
{"formula": "MnSeO4", "space_group": "Cmcm", "property": "core-level shift in X-ray photoemission", "of": {"line": "O 1s", "reference": "IrO₂, in space group 136"}, "method": {"name": "r²SCAN without a U or spin–orbit coupling, with a core electron taken out of one atom in a supercell of 48 atoms, and the valence electrons relaxed (ΔSCF). Our own script subtracts the reference crystal's result", "program": "VASP 6.6.1, with our DFT code and pydefect 0.10.1 for a charged supercell's images", "known_error": "Our only tests on magnets were ten lines of Fe, Co, Ni, NiO, Co₃Sn₂S₂, CuBi₂O₄ and VN (to which r²SCAN gives moments), of which divalent Cu's lay 1.5 eV below the measured one, and the others from 0.7 below to 0.4 above, while in ionic oxides without moments most lines were about 1 eV too high."}, "notes": ["The spins were started in the crystal's antiferromagnetic order, but without its U. The reference, IrO₂, is calculated with no moments allowed, so any shift includes what the moments themselves do.", "The hole leaves the supercell charged. The screening part includes a correction of +0.70 eV for its periodic images, with the electrons' permittivity of 3.3 to 3.6 that our DFT code gives in PBEsol+U.", "Counted from the valence band's top, as the known error's measurements of such crystals are too, a shift tells as much of that top as of the atom's charge. Counted from the Fermi level, as most spectra are, the line would lie higher by up to that top's real distance from the conduction band. The top is r²SCAN's, whose error differs between kinds of state, so a small shift between two crystals with unlike tops may be the functional's.", "The sites of O are numbered as the structure lists them, and a value without a site is the mean over its atoms.", "A positive shift is a higher binding energy than the reference's. The initial-state part is from the level's depth in the ground state, and the screening part is positive where the hole is screened less well than in the reference. Satellites, vibrations and surfaces are left out.", "The level's depth is from the crystal's own cell, and the screening part from two runs of the supercell with the same settings, with the hole and without. There the hole's atom is a species of its own, and the others may have softer PAW files.", "The reference was calculated at its measured structure.", "The remaining notes are on the crystal's structure and ground state.", "In our tests on oxides of divalent Mn or Ni, the gap in r²SCAN with a U was mostly too narrow, by up to 1.8 eV.", "r²SCAN+U can choose the wrong magnetic order, or give one to a crystal that really has none."], "structure": {"cell": {"a": 5.565, "b": 8.361, "c": 6.816}, "sites": [["Mn", "4a", 0, 0, 0], ["Se", "4c", 0, 0.3539, 0.25], ["O", "8f", 0, 0.2485, 0.0489], ["O", "8g", 0.2436, 0.4706, 0.25]], "relaxed_in": "r²SCAN+U (U = 1.7 eV on Mn)", "starting_structure": "a calculated one from the Materials Project"}, "values": {"binding_energy_from_the_valence_band_top_eV": 530.73, "binding_energy_shift_eV": 0.73, "initial_state_part_eV": -1.21, "screening_part_eV": 1.94, "binding_energy_from_the_valence_band_top_by_site_eV": {"O1": 530.65, "O2": 530.82}, "binding_energy_shift_by_site_eV": {"O1": 0.65, "O2": 0.82}, "initial_state_part_by_site_eV": {"O1": -1.38, "O2": -1.04}, "screening_part_by_site_eV": {"O1": 2.03, "O2": 1.86}, "counted_from": "the valence band's top", "reference_counted_from": "the Fermi level"}, "ground_state": {"method": "r²SCAN+U", "program": "our DFT code", "energy_above_hull_meV_per_atom": 60, "magnetic_order": "antiferromagnetic"}, "repeats": [{"of": "a core-hole calculation", "report": ["Binding energies of O 1s by our DFT code in r²SCAN, with a hole in the same supercell and on the same scale: O1 530.64, O2 530.74 eV. Their zero is corrected by VASP's finer mesh of k-points, so this doesn't check where that lies. Less VASP's initial-state estimate, they leave a mean screening shift of +1.90 eV. Whether the crystal is treated as a metal is taken from VASP, and our DFT code's run isn't checked for keeping the moments that it was started with.", "The second screening shift is our DFT code's whole shift less VASP's initial-state estimate, so it includes any difference between the codes' ground-state levels."], "run_times": {"this_calculation": ["Our DFT code, r²SCAN ΔSCF core-level binding energy from a ground state and a spin-polarised core-hole run (48 atoms, 75 k-points): 2.8 min on 16 vCPUs (Intel Xeon)."]}}], "run_times": {"this_property": ["Our DFT code, PBEsol+U DFPT permittivity and Born charges with their ground state (12 atoms, 144 k-points, further k-points of its own for the field's response, spin-polarised): 41 s on 16 vCPUs (AMD EPYC).", "pydefect, image-charge correction: 1 s on 4 vCPUs (AMD EPYC).", "Its runs, timed or not, include those on its reference."]}}